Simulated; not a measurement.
{"formula": "Na5YMo4O16", "space_group": "I4_1/a", "property": "band gap under pressure", "method": {"name": "r²SCAN, from cells of slightly less and more volume with the shape and atoms relaxed, at 0 K", "program": "dft", "known_error": "In our tests of r²SCAN on nine mostly stiff crystals without moments, the gap's dE/d ln V was on average 1.0 eV from the measured one and its dE/dP 7 meV per GPa, though a soft crystal's error per GPa can be many times that."}, "notes": ["The remaining notes are on the crystal's structure and ground state.", "In a wide-gap oxide of Ti, V, Nb, Ta, Mo or W, the gap in r²SCAN is typically 0 to 15% below the measured edge of absorption, by our tests."], "caution": "Some of these results are doubtful; see the notes after them.", "structure": {"origin_choice": 2, "cell": {"a": 11.382, "c": 11.332}, "sites": [["Na", "4a", 0, 0.25, 0.125], ["Na", "16f", 0.1207, 0.0458, 0.8435], ["Y", "4b", 0, 0.25, 0.625], ["Mo", "16f", 0.0935, 0.0681, 0.3626], ["O", "16f", 0.0303, 0.398, 0.275], ["O", "16f", 0.0611, 0.3628, 0.7892], ["O", "16f", 0.0827, 0.4295, 0.5613], ["O", "16f", 0.1803, 0.4656, 0.9805]], "relaxed_in": "r²SCAN", "starting_structure": "a measured one from the Crystallography Open Database"}, "values": {"gap_slope_with_pressure_meV_per_GPa": -1.3, "gap_slope_with_log_volume_eV": 0.07, "least_direct_gap_slope_with_log_volume_eV": 0.07, "hydrostatic_bulk_modulus_GPa": 56.1}, "ground_state": {"method": "r²SCAN", "program": "dft", "energy_above_hull_meV_per_atom": 0, "band_gap_eV": 4.29, "magnetic_order": "none"}, "notes_on_the_results": {"notes": ["With 2% less and more volume (steps of 0.02 in ln V), and the shape and atoms relaxed, the pressure changes by +1.18 and −1.06 GPa, which is a bulk modulus of 56.1 GPa. Each 1% of volume changes a by 0.33% and c by 0.34%.", "The r²SCAN gap changes by −2 meV when squeezed and by +1 meV when stretched, so dE/d ln V is 0.07 eV and dE/dP is −1.3 meV per GPa.", "The gap stays direct, so the least direct gap has nearly the same slope.", "A slope of under 1 eV in the volume is within the method's error, so even its sign is unsure."]}, "run_times": {"this_property": ["r²SCAN relaxation in a fixed cell, 5 runs (52 atoms, 4×4×4 k-mesh): from 29 s (3 steps) to 50 s (5 steps) on 16 vCPUs (AMD EPYC), summing to 3.2 min.", "r²SCAN single point with band energies, 3 runs (52 atoms, 16 k-points, bands at 31 k-points): 12 to 19 s each on 16 vCPUs (AMD EPYC), summing to 49 s.", "Together these used 64 vCPU-minutes."]}}